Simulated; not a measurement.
{"formula": "Cs2PuTa3O12", "space_group": "R-3m", "property": "magnetic ordering temperature, exchange couplings and magnons", "method": {"name": "r²SCAN+U (U = 1 eV on Pu) fit to collinear orders' energies, with a classical Monte Carlo", "program": "The DFT code and UppASD 6.0.2", "known_error": "Our tests had too few crystals with such spins to give its error."}, "notes": ["The couplings are from the energies of collinear orders, with the relaxed crystal held. 6 runs were made, in cells of up to 36 atoms. The k-meshes have 18 to 25 points.", "The Curie–Weiss temperature is much rougher than an ordering temperature, and can have the wrong sign where couplings compete.", "With the same couplings, quantum spins S would have mean-field and Curie–Weiss temperatures (S + 1)/S times as large as these classical ones.", "With a U the couplings and magnons may still be too strong. Classical spins order too low, which can hide that in the temperature.", "The remaining notes are on the crystal's structure and ground state.", "With spin–orbit coupling a gap in r²SCAN+U is usually too narrow, so it needn't be nearer the real one than the gap without.", "r²SCAN+U can choose the wrong magnetic order, or give one to a crystal that really has none."], "caution": "Some of these results are doubtful; see the notes after them.", "values": {"neel_temperature_K": null}, "structure": {"cell": {"a": 7.407, "c": 18.671}, "sites": [["Cs", "6c", 0, 0, 0.3843], ["Pu", "3a", 0, 0, 0], ["Ta", "9d", 0.5, 0, 0.5], ["O", "18h", 0.1244, 0.8756, 0.1852], ["O", "18h", 0.1273, 0.8727, 0.9384]], "relaxed_in": "r²SCAN+U (U = 1 eV on Pu)", "starting_structure": "a calculated one from the Alexandria database"}, "ground_state": {"method": "r²SCAN+U", "program": "dft", "energy_above_hull_meV_per_atom": 36, "magnetic_order": "antiferromagnetic"}, "notes_on_the_results": {"notes": ["Because of the f moments of Pu, none of the figures below is given as a value.", "They are fitted to E = −Σ J e·e over pairs of unit vectors, so a positive J favours parallel spins. There are 2 couplings, out to 7.6 Å, which take in those of longer bonds. The fit misses the energies by 0.00 meV per spin, where those energies span 2.4 meV per spin. The spins are Pu 1.0 μB, as their shares of the net moment when all are parallel. Spin–orbit coupling is left out, and the functional describes the f moments of Pu badly, so what follows may be far from the truth.", "The chief couplings in meV, each with the first atom's number of such neighbours and how their spins lie: Pu–Pu −0.01 (6 at 7.41 Å, parallel), −0.40 (6 at 7.55 Å, opposed).", "All of one atom's couplings add up to: Pu +2.37 meV. In such a sum each counts as positive where it favours this order. In the model, parallel spins lie 2.4 meV per spin above this order, with the structure held.", "In the model this order is stable against every small turn, so no spiral, canting or other order lies lower.", "In a classical Monte Carlo (UppASD) it orders at 6.6 K, against 9.2 K in mean field. The Curie–Weiss temperature is −9.4 K for these classical spins.", "Magnons, by UppASD's linear spin-wave theory without anisotropy: their band is 4.8 meV wide, and long waves travel at 4.5 km/s in the fastest direction and 2.2 in the slowest.", "The remaining notes are on the crystal's structure and ground state.", "The ground state's moments on plutonium are the spins alone, without the orbital moments that spin–orbit coupling brings. The real moments on plutonium, and their order, may be quite different, or they may vanish.", "The ground state's band edges weren't searched for again with spin–orbit coupling, so its gap with that may be too wide."]}, "run_times": {"this_property": ["r²SCAN+U single point, 6 runs (36 atoms, spin-polarised): from 10 s (25 k-points) to 38 s (18 k-points) on 16 vCPUs, summing to 2.4 min.", "UppASD, classical Heisenberg Monte Carlo temperature scan with the model's ground state and spin waves (2 spins and 12 couplings per cell, supercells of some thousands of spins): 14 s on 16 vCPUs (Intel Xeon).", "Together these used 42 vCPU-minutes."]}}